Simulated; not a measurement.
{"formula": "Sc3Se4", "space_group": "Cmmm", "property": "orbital make-up of the electronic states", "method": {"name": "r²SCAN, with Löwdin's projections of the states", "program": "our DFT code", "known_error": "In our tests on 61 crystals, our DFT code and VASP agreed within 0.05 eV on a centre and 1 point on a share nine times in ten, but another choice of orbitals often changes a share by 10 to 60% of itself, and typically moves a centre by 0.1 eV, or by 0.3 for an early metal's d and 0.7 for a metal's p."}, "notes": ["Our DFT code projects the states on free atoms' orbitals, made orthogonal by Löwdin's method, and our own script averages over energy, so counts and shares are approximate.", "A shell's centre is the mean energy of the middle 80% of its filled states, over all its element's atoms, and its marks are the means around their 10% and 90% points. Its count includes its share of the bonds, so a formally empty shell has one too.", "Energies are from the Fermi level, and states are counted down to −17 eV. A shell may have gaps between its marks, so its centre is a mean and needn't be a level. Weight in a distant band can pull a mark far out, and the centre too.", "Densities of states are of both spins, and are converged to about 5%, except beside narrow peaks and in dips. Those at the Fermi level are averaged over about 0.1 eV, so beside a steep edge they take in its tail.", "The rest of the states lies in shells that aren't named, such as most elements' outer s, or in no orbital, as between the atoms. Most metals' empty p shells aren't projected on, so their neighbours' counts and shares take in part of that weight.", "The d shell of Sc is wide enough to take in part of the neighbours' states, so its weight in the filled states and at the Fermi level can be too high.", "These states are calculated without spin–orbit coupling, which would split Se 4p."], "structure": {"cell": {"a": 7.744, "b": 10.703, "c": 3.845}, "sites": [["Sc", "2a", 0, 0, 0], ["Sc", "4f", 0.25, 0.25, 0.5], ["Se", "4h", 0.2457, 0, 0.5], ["Se", "4i", 0, 0.255, 0]], "relaxed_in": "r²SCAN", "starting_structure": "a calculated one, made by putting other elements into a structure from the Materials Project or the Crystallography Open Database and relaxing it with the learned potential PET-OMat"}, "values": {"filled_shells": {"Sc 3d": {"electrons_per_atom": 1.8, "centre_eV": null, "lower_mark_eV": null, "upper_mark_eV": -0.5}, "Se 4p": {"electrons_per_atom": 4.7, "centre_eV": -4.05, "lower_mark_eV": -5.6, "upper_mark_eV": -2.5}}, "states_at_the_fermi_level_per_eV_per_atom": 0.29, "mean_states_per_eV_per_atom_in_ranges_from_the_fermi_level": {"−1.5 to 0 eV": 0.095, "−0.3 to 0 eV": 0.25, "0 to 0.3 eV": 0.38, "0 to 1.5 eV": 0.9}, "shares_at_the_fermi_level_percent": {"Sc 3d": 87, "Se 4p": 8, "the rest": 5}, "states_at_the_fermi_level_per_eV_per_atom_of_its_element": {"Sc 3d": 0.59, "Se 4p": 0.042}}, "ground_state": {"method": "r²SCAN", "program": "our DFT code", "energy_above_hull_meV_per_atom": 0, "magnetic_order": "none"}, "notes_on_the_results": {"notes": ["Part of Sc 3d lies far down, among the s bands, which pull its lower mark down to −9.3 eV, and can pull its centre too, which comes out at −3.69 eV, so neither is given as a value.", "Within 1.5 eV of the Fermi level the density of states, per eV and atom and averaged over about 0.1 eV, is highest (2.00) at the upper end of that range. Unaveraged, it is under 0.002, as in a gap or a very light band, from about −1.55 to −1.05 eV."]}, "run_times": {"this_property": ["Our DFT code, r²SCAN single point with density of states (7 atoms, 324 k-points, 2,057-point k-mesh for the density of states): 15 s on 16 vCPUs (AMD EPYC)."]}}